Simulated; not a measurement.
{"formula": "CsKNa2Se2", "space_group": "P4mm", "property": "orbital make-up of the electronic states", "method": {"name": "r²SCAN+rVV10, with Löwdin's projections of the states", "program": "our DFT code", "known_error": "In our tests on 61 crystals, our DFT code and VASP agreed within 0.05 eV on a centre and 1 point on a share nine times in ten, but another choice of orbitals often changes a share by 10 to 60% of itself, and typically moves a centre by 0.1 eV, or by 0.3 for an early metal's d and 0.7 for a metal's p."}, "notes": ["Our DFT code projects the states on free atoms' orbitals, made orthogonal by Löwdin's method, and our own script averages over energy, so counts and shares are approximate.", "A shell's centre is the mean energy of the middle 80% of its filled states, over all its element's atoms, and its marks are the means around their 10% and 90% points. Its count includes its share of the bonds, so a formally empty shell has one too.", "Energies are from the valence-band top, and states are counted down to −17 eV. A shell may have gaps between its marks, so its centre is a mean and needn't be a level. Weight in a distant band can pull a mark far out, and the centre too.", "The shares of the highest filled and the lowest empty state are means over any states that are degenerate with them. Those within 0.3 eV can differ, since a flatter band nearby can outweigh that state.", "The empty d shell of Cs isn't projected on, so the other atoms' shares take in part of that weight.", "These states are calculated without spin–orbit coupling, which would split Cs 5p and Se 4p.", "The remaining notes are on the crystal's structure and ground state.", "The gap in r²SCAN+rVV10 is typically 20 to 30% too narrow, by our tests."], "caution": "Some of these results are doubtful; see the notes after them.", "values": {"filled_shells": {"Cs 5p": {"electrons_per_atom": 5.9, "centre_eV": -8.02, "lower_mark_eV": -8.1, "upper_mark_eV": -7.9}, "K 3p": {"electrons_per_atom": 6.0, "centre_eV": -13.96, "lower_mark_eV": -14.0, "upper_mark_eV": -13.9}, "Se 4p": {"electrons_per_atom": 5.4, "centre_eV": -0.65, "lower_mark_eV": -1.4, "upper_mark_eV": -0.2}}, "shares_within_0.3_eV_of_the_valence_band_top_percent": {"Se 4p": 96, "the rest": 4}, "shares_within_0.3_eV_of_the_conduction_band_bottom_percent": {"Se 4p": 5, "the rest": 95}, "shares_of_the_highest_filled_state_percent": {"Se 4p": 97, "the rest": 3}, "shares_of_the_lowest_empty_state_percent": {"the rest": 100}}, "structure": {"cell": {"a": 4.848, "c": 7.898}, "sites": [["Cs", "1a", 0, 0, 0], ["K", "1b", 0.5, 0.5, 0.3022], ["Na", "2c", 0.5, 0, 0.6468], ["Se", "1a", 0, 0, 0.4411], ["Se", "1b", 0.5, 0.5, 0.8519]], "relaxed_in": "r²SCAN+rVV10", "starting_structure": "a calculated one from the Open Quantum Materials Database"}, "ground_state": {"method": "r²SCAN+rVV10", "program": "our DFT code", "energy_above_hull_meV_per_atom": 24, "magnetic_order": "none"}, "notes_on_the_results": {"notes": ["The highest energy at which Cs 5p holds most of the states is −7.87 eV, and the next band begins 6.20 eV above that. The highest energy at which K 3p holds most of the states is −13.92 eV, and the next band begins 2.90 eV above that.", "The rest of the states lies in shells that aren't named, such as most elements' outer s, or in no orbital, as between the atoms. At the conduction-band bottom it is so large that the named shells are a poor description. Most metals' empty p shells aren't projected on, so their neighbours' counts and shares take in part of that weight."]}, "run_times": {"this_property": ["Our DFT code, r²SCAN+rVV10 single point with density of states (6 atoms, 100 k-points, 1,008-point k-mesh for the density of states): 17 s on 16 vCPUs (Intel Xeon)."]}}